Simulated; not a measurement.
{"formula": "C2H6O", "space_group": "Pc", "property": "relaxed structure and formation energy", "method": {"name": "r²SCAN+rVV10", "program": "dft", "known_error": "On molecular and organic crystals with hydrogen in our tests, none with a Hubbard U, it put 14 formation energies 0.1 eV per atom below their measured enthalpies, and made volumes 5% too small, on average. Its competing phases and elements may have used any of our builds. Put on one zero, their energies agreed within 0.13 meV per atom in nine of ten, but about one magnetic run in fifty ended in another state."}, "notes": ["The hull is built from a list of measured and predicted phases of these elements, in the same method. Most of those were relaxed by a learned potential and then loosely by DFT, which in a few left the potential's cell as it was.", "The formation energy leaves out zero-point energy, which matters with so much hydrogen.", "The cohesive energy is relative to free atoms, and not to free molecules.", "An organic compound can lie far above the hull and still keep, since its bonds change only over high barriers.", "The groups are judged by their atoms' distances, and leave out bonds to metals.", "A label such as C1 counts that element's sites, in the structure's order.", "The formation energy is relative to graphite, H₂ molecules and O₂ molecules.", "Our list of phases has no other structure of this formula, so none was compared.", "In a crystal of molecules, the gap in r²SCAN+rVV10 was typically 35 to 45% narrower than by G₀W₀ in our tests."], "values": {"formation_energy_eV_per_atom": -0.404, "energy_above_hull_meV_per_atom": 95, "cohesive_energy_eV_per_atom": 3.99, "band_gap_eV": 6.46, "gap_is_direct": false, "least_direct_gap_eV": 6.5, "density_g_per_cm3": 1.12, "volume_Å3_per_atom": 7.6, "magnetic_order": "none", "covalent_groups_of_non_metals_per_formula_unit": {"C2H6O": 1}, "dimensions_of_bonding": 0, "is_polar": true, "nearest_neighbours_Å": {"H–O": 0.99, "C–H": 1.09}, "neighbours": {"C1 and C4": "2 H at 1.09 to 1.10 Å (107° apart), 1 O at 1.43 Å and 1 C at 1.51 Å (O–C–C 109 to 112°)", "C2 and C3": "3 H at 1.09 Å and 1 C at 1.51 Å", "H1, H2, H3, H4, H5, H6, H7, H8, H9 and H10": "1 C at 1.09 to 1.10 Å", "H11 and H12": "1 O at 0.99 Å, facing 1 O at 1.67 to 1.68 Å (O–H···O 178°)", "O1 and O2": "1 H at 0.99 Å and 1 C at 1.43 Å"}, "lowest_mixture_of_other_formulas": [{"formula": "CH4", "space_group": "I-43m", "share_of_atoms": 0.556, "formation_energy_eV_per_atom": -0.258, "structure_is_from": "the Materials Project"}, {"formula": "H2O", "space_group": "R-3", "share_of_atoms": 0.333, "formation_energy_eV_per_atom": -1.067, "structure_is_from": "the Materials Project"}, {"formula": "C", "share_of_atoms": 0.111}], "energy_above_that_mixture_meV_per_atom": 95}, "measured": ["Measured at 87 K: a = 5.377 Å, b = 6.882 Å, c = 8.255 Å and β = 102.20° (Jönsson, Acta Crystallographica B, 1976; COD 5910115). The relaxed volume is 8.3% smaller. In the measured cell, the relaxed fractional coordinates put every atom but H within 0.10 Å of its measured place, and every H within 0.35 Å. A measured place of H is often rough, above all where it was found with X-rays, which hardly see H and put it too near the atom that it is bonded to.", "Measured: volume 8.29 Å³/atom (87 K, diffraction)."], "structure": {"cell": {"a": 5.21, "b": 6.717, "c": 8.084, "beta": 104.67}, "sites": [["C", "2a", 0, 0.1932, 0], ["C", "2a", 0.2057, 0.2288, 0.9004], ["C", "2a", 0.5251, 0.2353, 0.5475], ["C", "2a", 0.5801, 0.2722, 0.3755], ["H", "2a", 0.0588, 0.0699, 0.0898], ["H", "2a", 0.1426, 0.3463, 0.8054], ["H", "2a", 0.2352, 0.0934, 0.8328], ["H", "2a", 0.3136, 0.211, 0.5329], ["H", "2a", 0.3959, 0.2716, 0.9859], ["H", "2a", 0.4596, 0.3962, 0.31], ["H", "2a", 0.585, 0.364, 0.6312], ["H", "2a", 0.5283, 0.1407, 0.2933], ["H", "2a", 0.6352, 0.1054, 0.6091], ["H", "2a", 0.8092, 0.1523, 0.913], ["H", "2a", 0.8933, 0.3342, 0.2876], ["H", "2a", 0.9301, 0.481, 0.0242], ["O", "2a", 0.8565, 0.3148, 0.4006], ["O", "2a", 0.9677, 0.3625, 0.0994]], "relaxed_in": "r²SCAN+rVV10", "before_relaxation": {"source": "a measured one from the Crystallography Open Database", "space_group": "Pc", "cell": {"a": 5.377, "b": 6.882, "c": 8.255, "beta": 102.2}, "sites": [["C", "2a", 0, 0.2013, 0], ["C", "2a", 0.2021, 0.2229, 0.8986], ["C", "2a", 0.525, 0.2466, 0.5407], ["C", "2a", 0.5956, 0.2687, 0.3755], ["H", "2a", 0.0115, 0.096, 0.0708], ["H", "2a", 0.1665, 0.341, 0.8148], ["H", "2a", 0.2265, 0.11, 0.8358], ["H", "2a", 0.3525, 0.219, 0.5318], ["H", "2a", 0.3705, 0.253, 0.9748], ["H", "2a", 0.4895, 0.357, 0.3008], ["H", "2a", 0.5495, 0.369, 0.6108], ["H", "2a", 0.5635, 0.158, 0.3008], ["H", "2a", 0.6215, 0.144, 0.5998], ["H", "2a", 0.8275, 0.185, 0.9168], ["H", "2a", 0.8905, 0.334, 0.3128], ["H", "2a", 0.9485, 0.456, 0.0328], ["O", "2a", 0.8585, 0.3215, 0.4013], ["O", "2a", 0.9915, 0.3651, 0.1038]]}}, "notes_on_the_results": {"notes": ["DFT reaches this structure both by itself and after a learned potential has taken the relaxation's first steps. No distortion of lower symmetry was looked for, except any that an order of spins or orbitals brings, so the crystal may be unstable against one.", "Its volume ends 8% smaller than in the measured structure from which it began. The calculation leaves out thermal and zero-point expansion.", "The strongest bonds, judged by their lengths, form separate C₂H₆O groups, and the shortest contact between those is H–O at 1.67 Å. Between atoms other than H it is O–O at 2.66 Å.", "The relaxed crystal is itself among the listed phases, and the Materials Project or the COD lists a sample in its space group.", "No moments survive from a start with parallel spins.", "The band gap is indirect, from the zone-boundary point k = (0, 0.5, 0) to Γ. The least direct gap lies at Γ. Here k is in the reciprocal axes of the conventional cell."]}, "run_times": {"relaxation_and_ground_state": ["The learned potential PET-MAD, first guess at the structure, which DFT may not use (36 atoms): 20 s on 4 vCPUs (AMD EPYC).", "r²SCAN+rVV10 single point, 2 runs (36 atoms, 36 k-points, spin-polarised): 10 to 11 s each on 16 vCPUs (AMD EPYC).", "r²SCAN+rVV10 relaxation, 4 runs (36 atoms): from 11 s (24 k-points, 6 steps) to 21 s (36 k-points, 12 steps) on 16 vCPUs (AMD EPYC), summing to 63 s.", "r²SCAN+rVV10 single point with band energies, 2 runs (36 atoms, 36 k-points): 7 s (bands at 19 k-points) and 13 s (bands at 100 k-points) on 16 vCPUs (AMD EPYC).", "Together these used 29 vCPU-minutes."]}}